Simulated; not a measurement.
{"formula": "Ca3Al2O6", "space_group": "I4/mmm", "property": "self-trapping of a carrier as a small polaron", "of": {"carrier": "hole"}, "method": {"name": "r²SCAN supercell at one k-point, searched from several distortions in PBEsol, with the carrier's self-interaction avoided by taking its energy from an orbital of the distorted, neutral cell and its forces from a run with a twentieth of it, and corrected for the cell's size", "program": "VASP 6.6.1, with our DFT code for the permittivities, and pydefect 0.10.1 for the correction", "known_error": "In 34 cases in oxides and halides, of which only three were free holes, it agreed with measurement on whether a carrier traps itself."}, "notes": ["The remaining notes are on the crystal's structure and ground state.", "The gap in r²SCAN is typically 20 to 30% too narrow, by our tests."], "caution": "Some of these results are doubtful; see the notes after them.", "values": {"trapping_energy_eV": null}, "structure": {"cell": {"a": 3.655, "c": 18.892}, "sites": [["Ca", "2a", 0, 0, 0], ["Ca", "4e", 0, 0, 0.1829], ["Al", "4e", 0, 0, 0.3975], ["O", "4e", 0, 0, 0.3031], ["O", "8g", 0, 0.5, 0.0832]], "relaxed_in": "r²SCAN", "starting_structure": "a calculated one from the Open Quantum Materials Database"}, "ground_state": {"method": "r²SCAN", "program": "our DFT code", "energy_above_hull_meV_per_atom": 42, "magnetic_order": "none"}, "notes_on_the_results": {"notes": ["The supercell has 99 atoms, and its images lie 11.0 Å apart. In that cell, at one mean-value k-point, away from Γ, VASP relaxed four starting distortions with PBEsol, and then with r²SCAN the three lowest that stayed localised. In r²SCAN, at that k-point, the undistorted cell's highest filled orbital is 99% on O, counting only what lies within spheres about the atoms. The hole's level is the energy of the highest filled orbital of the distorted, neutral cell.", "The numbers below aren't settled, and the hole may not be trapped at all, since it is spread over many atoms, and bound only by the correction for the cell's size.", "The hole traps itself, and gains 0.21 eV over a free one at the valence-band top. Its level lies 0.93 eV above that edge, and the distortion costs 0.72 eV of that. In this small cell the hole is on the verge of spreading out, so these numbers are for the lowest-energy structure in which it stayed localised. The true polaron may be a little wider, with a slightly different energy, and its level's depth is less certain than usual.", "18% of its orbital is on one O, with 45% in all on five more O nearby. The first O's 2 bonds to Al, of 1.86 Å, lengthen by between 0.00 and 0.04 Å, and its 4 bonds to Ca, of 2.41 to 2.62 Å, lengthen by between 0.02 and 0.05 Å.", "These energies already include pydefect's correction for the cell's small size, mostly for the ions' polarisation beyond it. It lowers the hole's energy by 0.42 eV and deepens its level by 0.82 eV, but those parts depend on the supercell, and only the totals belong to the crystal. The correction uses a high-frequency permittivity of 3.3 to 3.4 by axis, and a static permittivity of 12.1 to 17.3 by axis.", "Other starting structures left the hole on and around one O (one with 2 Al and 4 Ca neighbours) but with another distortion, 0.00 eV higher (too little to tell which is truly lower), or on and around one O (one with 2 Al and 4 Ca neighbours) but with yet another distortion, 0.03 eV higher (too little to tell which is truly lower).", "Hopping barrier: 0.03 eV, too small to resolve, since the hole's energy is about as low at a hop's midpoint as at its ends. Five kinds of hop between equivalent sites were calculated. On the easiest route across the crystal, the hardest hop moves the centre of the pair 1.83 Å, as one O stays and takes a new partner. Tunnelling is left out. Hops by way of the other kinds of O site weren't calculated, and may be easier. In our tests on holes in halides this method's barriers were on average 0.1 eV below measured ones, and at worst 0.3 below, and their order was no guide to the measured order."]}, "run_times": {"this_property": ["Our DFT code, r²SCAN single point (11 atoms, 100 k-points): 6 s on 4 vCPUs (Intel Xeon Platinum 8488C).", "Our DFT code, r²SCAN DFPT Γ-point phonons, permittivity and Born charges with their ground state (11 atoms, 100 k-points, further k-points of its own for the field's response): 15 s on 16 vCPUs (AMD EPYC).", "pydefect, finite-size charge corrections, 18 runs: 2 to 6 s each on 4 vCPUs (AMD EPYC), summing to 61 s."]}}